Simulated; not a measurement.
{"film": "amorphous In–Ga–Zn oxide (In:Ga:Zn = 5:1:6)", "defect": "one H in an oxygen vacancy", "method": "Plane-wave PAW DFT in VASP 6.6.1, with the potentials In_d, Ga_d_GW, Zn, O and H, at 450 eV, in a periodic amorphous cell of about 72 metal atoms, made self-consistent at the one k-point (¼, ¼, ¼). Each run begins with a rough one in PBEsol, which in a charged cell gives a BRMIX warning, as it starts from neutral atoms. Every run is a single point at a structure that r²SCAN relaxed in our DFT code, in a cell that a learned potential had quenched. A defect's structure is a minimum from a search about one site. It needn't be the lowest there, nor its charge the stable one. The cell has one defect for about 100 O, and a uniform background cancels any charge. Its O are matched to the perfect film's by the least movement, which also names any vacant site, and a distance from the defect is from the nearest of that site and its H. r²SCAN and LAK are meta-GGAs, and HSE06 is a screened hybrid. A quadrupole coupling, as NMR sees it, is C_Q = eQV_zz/h, where V_zz is the largest principal value in size of the electric field gradient at the nucleus, with the atoms at rest and no spin. η is that tensor's asymmetry, from 0 to 1, and near 1 the sign of C_Q means little. Q is 2.85783 for ²H, −25.58 for ¹⁷O, 772 for ¹¹⁵In, 107 for ⁷¹Ga and 122 for ⁶⁷Zn, in mb (Pyykkö, Mol. Phys. 116, 1328, 2018), the last good to 8%. The cores are frozen, so their polarisation is left out. The atoms described are any H, any hydroxyl's O, the nearest metal to any H on metal and, where electrons are trapped, the nearby metal or pair of metals whose spheres gain most s electrons in r²SCAN. Beside an H, those must also match the metals that hold the electrons in our DFT code. If that leaves no O or no metal, the most changed one is added, which is that within 4 Å whose 1s level the defect moves most, up or down. In, Ga and Zn count as bonded to O within 2.65, 2.35 and 2.5 Å, and to H within 2.45, 2.2 and 2.25, and H to O within 1.3.", "film's_making": "The film is modelled by 7 cubic, periodic and stoichiometric cells of 162 atoms, with no surface and no hydrogen of their own. A learned potential cooled each from a melt, at 10 K/ps from 1,900 to 700 K, at no pressure. 1 more of this film's cells was dropped for beginning to crystallise. r²SCAN relaxed the cells to zero pressure, though a cube keeps a shear stress of about 1 GPa, and aged them: it put a vacancy (neutral, and +2) or a proton at each O, or a hydride beside each metal atom, relaxed, undid that and relaxed again, and kept any form that was over 0.04 eV lower with no O–O or metal–metal bond. A wider search can still find lower ones. A sputtered or ALD film isn't made so, and its structure may differ.", "known_errors": "Against PySCF's r²SCAN with all electrons in 11 small molecules, the gradients at In, Ga and Zn were on average 10 to 12% too small with the usual potentials, and 2 to 4% with semicore ones, which free the next s and p shells. With either they were about 4% too small at O, and 3% too large at H. In four cells of amorphous InGaZnO₄, semicore potentials raised In's by 10%, Ga's by 9% and Zn's by 4%. No value here is corrected for that. In five defects' cells with the usual potentials, a cutoff of 600 eV or four k-points moved an element's in r²SCAN by under 1% on average. No larger cell was tried, and no second code has repeated a film.", "lab_check": "Against seven measured couplings of Zn, Ga and O in crystalline oxides and hydroxides, r²SCAN's median miss was 20%, which misses our bar of 15%, LAK's 20% and HSE06's 18%. r²SCAN's were 20 to 26% too small at three Ga, 43% at the one Zn, and up to 17% too large at three O. With semicore potentials, which we tried afterwards, its median miss was 18%. We found none at In or H, or in a film.", "series": "Quadrupole couplings: single H atoms in oxygen vacancies in amorphous In–Ga–Zn oxide (In:Ga:Zn = 5:1:6)", "cell": {"name": "cell 5, site 123", "atoms_with_no_defect": "In30 Ga6 Zn36 O90", "side_Å": 12.78, "film's_density_g/cm³": 6.14}, "charge": "−1", "hydrogen_is": "H on metal", "metals_about_the_vacant_site_in_the_perfect_film": "In3Ga", "atoms_within_4_Å_of_the_defect_or_described_below,_by_their_numbers_in_this_cell,_xyz_in_Å": "the vacant site: -0.33 1.06 -1.15; H 161: 0.00 0.00 0.00; In 21: 1.03 1.37 0.57; In 13: -0.94 -0.81 1.80; O 87: -2.24 -0.06 -2.06; O 119: -0.45 2.91 0.42; In 12: -2.84 1.58 -0.51; O 149: -2.09 2.83 -2.01; O 85: -2.46 0.27 0.93; O 108: 0.69 0.36 2.54; Ga 32: -1.80 1.27 -3.37; O 158: 1.28 3.03 -2.38; In 6: -0.31 3.89 -1.43; O 72: 0.43 -1.79 -2.21; O 89: -1.42 -2.47 0.55; O 138: 2.68 0.98 -0.57; In 16: -1.48 -2.06 -1.54; O 109: 2.27 -1.98 0.60; O 150: -0.18 0.99 -4.24; Zn 46: 1.48 1.85 -3.90; Zn 40: 1.95 -2.45 -1.33; O 93: 0.30 -2.33 2.85; In 18: 2.14 -1.20 2.86; O 92: 2.11 2.83 1.71; In 10: 3.91 -0.57 0.05", "about_this_form": ["A wider search in r²SCAN has since found a lower form at this site and charge.", "In r²SCAN this form's highest filled level lies over the conduction edge or within 0.3 eV of it, so in a larger cell the band may take its electrons.", "Its H is bonded as at charge +1, and metals nearby trap the two further electrons. Except in Ga-rich films with no In, such forms nearly always lie over their site's form at +1 in HSE06, even with the Fermi level at the conduction edge."], "nuclei": [{"nucleus": "²H of atom 161", "is": "an H on metal", "neighbours_(and_how_many_O_each_metal_has)": "In at 1.81 Å (4 O), In at 2.19 Å (5 O); nearest O at 2.65 and 2.65 Å", "C_Q_MHz": {"r²SCAN": 0.045, "LAK": 0.047, "HSE06": 0.046}, "η": {"r²SCAN": 0.4, "LAK": 0.4, "HSE06": 0.4}}, {"nucleus": "¹⁷O of atom 72", "is": "the most changed O within 4 Å", "neighbours_(and_how_many_O_each_metal_has)": "Zn at 1.87 Å (4 O), In at 2.04 Å (5 O), In at 2.16 Å (6 O)", "from_the_defect_Å": 2.88, "in_the_perfect_film": "Ga at 1.86 Å (4 O), Zn at 1.96 Å (4 O), In at 2.18 Å (5 O), In at 2.35 Å (6 O)", "moved_from_there_Å": 0.15, "in_the_perfect_film_in_r²SCAN": {"C_Q_MHz": 2.74, "η": 0.84}, "C_Q_MHz": {"r²SCAN": 3.37, "LAK": 3.11, "HSE06": 3.57}, "η": {"r²SCAN": 0.96, "LAK": 0.97, "HSE06": 0.96}}, {"nucleus": "¹¹⁵In of atom 21", "is": "the nearest metal to an H on metal", "neighbours": "O at 2.04, 2.14, 2.15 and 2.23 Å; H at 1.81 Å; nearest metal Zn at 3.10 Å", "from_the_defect_Å": 1.81, "in_the_perfect_film": "O at 2.05, 2.10, 2.14, 2.16 and 2.17 Å; nearest metal Zn at 3.15 Å", "moved_from_there_Å": 0.26, "in_the_perfect_film_in_r²SCAN": {"C_Q_MHz": 207, "η": 0.52}, "C_Q_MHz": {"r²SCAN": 308, "LAK": 306, "HSE06": 323}, "η": {"r²SCAN": 0.72, "LAK": 0.72, "HSE06": 0.71}}, {"nucleus": "⁷¹Ga of atom 32", "is": "a metal with a share of the trapped electrons", "neighbours": "O at 1.86, 1.92 and 2.08 Å; nearest metal Zn at 2.40 Å", "from_the_defect_Å": 2.67, "in_the_perfect_film": "O at 1.82, 1.83, 1.86 and 1.94 Å; nearest metal In at 2.97 Å", "moved_from_there_Å": 2.12, "s_electrons_gained_in_r²SCAN": 0.13, "in_the_perfect_film_in_r²SCAN": {"C_Q_MHz": 22.3, "η": 0.46}, "C_Q_MHz": {"r²SCAN": 24.3, "LAK": 25.1, "HSE06": 26.1}, "η": {"r²SCAN": 0.24, "LAK": 0.22, "HSE06": 0.26}}], "other_atoms_within_4_Å": {"columns": "the atom (and its neighbours), its distance from the defect in Å, C_Q in MHz in the perfect film in r²SCAN, the same here in r²SCAN, LAK and HSE06, and η here in r²SCAN", "rows": ["In 13 (5 O and 1 H, was 5 O) 2.19 284 214 212 224 0.70", "O 87 (In2GaZn) 2.40 2.72 -3.50 -3.32 -3.59 0.34", "O 119 (In2Zn) 2.44 4.00 2.57 2.40 2.69 0.82", "In 12 (5 O) 2.64 212 -328 -326 -346 0.78", "O 149 (In3Ga, was In3) 2.64 4.76 2.54 2.45 2.61 0.33", "O 85 (In3) 2.65 5.19 4.46 3.98 4.79 0.55", "O 108 (In3Zn) 2.65 2.18 1.17 1.14 1.20 0.59", "O 158 (InZn2) 2.83 4.82 4.10 3.68 4.35 0.68", "In 6 (5 O) 2.85 292 149 146 158 0.12", "O 89 (In3Zn) 2.90 -3.32 -2.93 -2.78 -3.07 0.21", "O 138 (In3) 2.91 5.24 5.48 5.04 5.77 0.53", "In 16 (5 O) 2.97 -137 -225 -222 -237 0.40", "O 109 (In2GaZn) 3.08 1.88 1.81 1.72 1.82 0.81", "O 150 (GaZn2) 3.09 5.28 5.90 5.48 6.13 0.14", "Zn 46 (4 O) 3.38 18.0 18.4 18.8 19.4 0.68", "Zn 40 (4 O) 3.40 16.0 -22.8 -23.0 -23.8 0.62", "O 93 (In2Zn2) 3.69 -1.38 1.57 1.54 1.56 0.55", "In 18 (6 O) 3.77 227 206 204 215 0.45", "O 92 (In2Zn2, was In2Zn) 3.92 2.73 2.61 2.49 2.74 0.85", "In 10 (6 O) 3.95 -209 -188 -187 -198 0.86"]}, "run_times": ["r²SCAN ground state, with core levels and field gradients, in VASP, 2 runs (162 atoms): 504 to 649 s each on 16 vCPUs (AMD EPYC, Intel Xeon).", "LAK ground state, with core levels and field gradients, in VASP (162 atoms): 624 s on 16 vCPUs (AMD EPYC).", "HSE06 ground state, with core levels and field gradients, in VASP (162 atoms): 2,617 s on 16 vCPUs (Intel Xeon)."]}